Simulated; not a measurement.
{"formula": "Fe2Co3Ge", "space_group": "P-3m1", "property": "surface energy and work function", "of": {"face": "(0 0 0 1)", "terminations": ["Co, with Fe at 0.79 Å beneath it as cut", "Ge, with Co at 0.86 Å beneath it as cut"]}, "method": {"name": "r²SCAN on a slab", "program": "dft", "known_error": "In our r²SCAN tests on four faces of Fe and Ni, work functions were 0.25 to 1.0 eV too low, and Fe's mean surface energy matched measurement; other magnets' are untested."}, "notes": ["The slab was started in the crystal's magnetic order, and no other was tried at the face.", "The surface stress is rough: in our test on one face of a metal, it went from 0.8 to 1.9 N/m with the mesh and the thickness.", "The moments are sizes, for each element's outermost atoms, however deep those lie. Each is within a sphere whose radius is about 0.4 of its atom's shortest bond, so a change in that bond at the face changes the value by that alone.", "The cut breaks 28.5 Co–Ge (2.48 Å), 21.4 Co–Co (2.89 Å), 21.4 Fe–Ge (2.85 Å) and 14.2 Fe–Co (2.50 Å) bonds per nm², for the two new faces together.", "The slab's two sides differ, so its energy and stress are their means, and any pair of numbers is in the order of the terminations.", "The slab is bare and stoichiometric. A learned potential (PET-OMat) chose its cut and starting positions, from which r²SCAN relaxed it, with its middle held. A reconstruction may have been missed, and no other thickness was tried.", "The remaining notes are on the crystal's structure and ground state.", "r²SCAN puts the magnetic metals Cr, Fe and Co too low in energy beside many of their compounds, so one that has been made can seem unstable, most of all where that element is among its competing phases.", "r²SCAN can give a metal moments that are too large, or that the real one lacks, and can choose the wrong order."], "structure": {"cell": {"a": 4.026, "c": 4.959}, "sites": [["Fe", "2d", "1/3", "2/3", 0.1686], ["Co", "1a", 0, 0, 0], ["Co", "2d", "1/3", "2/3", 0.673], ["Ge", "1b", 0, 0, 0.5]], "relaxed_in": "r²SCAN", "starting_structure": "a calculated one from the Alexandria database", "slab": {"atoms": 18, "thickness_A": 14.9, "surface_cell": {"a": 4.03, "b": 4.03, "gamma": 120.0}}}, "values": {"mean_surface_energy_J_per_m2": 2.17, "work_function_eV": [4.08, 4.95], "mean_tensile_surface_stress_averaged_over_directions_N_per_m": 2.5, "outer_atoms_move_out_from_slab_middle_A": [{"Co": -0.14}, {"Ge": -0.14}], "moment_within_spheres_of_topmost_atoms_μB": [{"Co": 2.04, "Fe": 3.06}, {"Co": 1.54, "Fe": 3.01}], "their_moment_within_spheres_in_the_crystal_μB": [{"Co": 1.69, "Fe": 3.14}, {"Co": 1.69, "Fe": 3.14}]}, "ground_state": {"method": "r²SCAN", "program": "dft", "energy_above_hull_meV_per_atom": 5, "magnetic_order": "ferromagnetic"}, "notes_on_the_results": {"notes": ["Another cut of this face gives 2.18 J/m²."]}, "run_times": {"this_property": ["The learned potential PET-OMat, first guess at the structure, which DFT may not use (6 atoms): 9 s on 4 vCPUs (AMD EPYC).", "The learned potential PET-OMat, screening and relaxations of candidate slabs, 3 runs (at most 96 atoms): from 21 s (1 face) to 2.3 min (14 faces) on 16 vCPUs (AMD EPYC), summing to 3.5 min.", "r²SCAN relaxation in a fixed cell, 5 runs (spin-polarised, cell with vacuum, 5 steps): from 22 s (18 atoms, 81 k-points) to 2.4 min (36 atoms, 40 k-points) on 16 vCPUs (AMD EPYC), summing to 6.7 min.", "r²SCAN single point, 10 runs (spin-polarised): from 17 s (6 atoms, 14×14×14 k-mesh) to 5.7 min (36 atoms, 77 k-points, cell with vacuum) on 16 vCPUs, summing to 20 min.", "Together these used 8.0 vCPU-hours.", "These runs were for 5 cuts of its faces together."]}}